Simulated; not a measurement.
{"formula": "NaLa(SO4)2·H2O", "space_group": "P3_121", "property": "Bader charges", "method": {"name": "r²SCAN, with Bader's analysis of the density", "program": "our DFT code", "known_error": "In our tests on over 100 crystals, our DFT code's and VASP's mean charges of an element differed by 0.01 e in the median, and by about 0.3 e at most, in perchlorates, where our DFT code's match a calculation with all the electrons."}, "notes": ["Sites are numbered by element in the order of the structure's list, and are given only where an element's atoms differ by 0.05 e or more.", "A Bader charge is not an oxidation state: in a salt it's usually smaller, and in an alloy it also counts how the atoms share the space.", "Our own script averages the atoms' charges, and gives any maximum of the density on a bond between two like atoms of a non-metal or metalloid to those atoms.", "The remaining notes are on the crystal's structure and ground state.", "The gap in r²SCAN is typically 20 to 30% too narrow, by our tests."], "caution": "The crystal's structure or ground state is in some doubt; see the notes after the results.", "values": {"mean_charges_e": {"Na": 0.92, "La": 2.35, "H": 0.63, "S": 4.09, "O": -1.41}, "charges_of_unlike_sites_e": {"O1": -1.22, "O2": -1.44, "O3": -1.43, "O4": -1.43, "O5": -1.44}, "mean_basin_volumes_Å3": {"Na": 9.0, "La": 17.5, "H": 2.1, "S": 3.5, "O": 16.1}}, "structure": {"cell": {"a": 7.075, "c": 12.956}, "sites": [["Na", "3a", 0.4759, 0, "1/3"], ["La", "3b", 0.435, 0, "5/6"], ["H", "6c", 0.06, 0.9534, 0.5311], ["S", "6c", 0.0119, 0.4551, 0.413], ["O", "3b", 0.0762, 0, "5/6"], ["O", "6c", 0.1171, 0.6191, 0.8459], ["O", "6c", 0.1322, 0.3953, 0.9854], ["O", "6c", 0.1345, 0.64, 0.3412], ["O", "6c", 0.1607, 0.4068, 0.473]], "relaxed_in": "r²SCAN", "starting_structure": "a measured one from the Crystallography Open Database"}, "ground_state": {"method": "r²SCAN", "program": "our DFT code", "energy_above_hull_meV_per_atom": 0, "magnetic_order": "none"}, "notes_on_the_results": {"notes": ["The basins leave out 2% of the cell, where the density is under 0.001 electrons per bohr³.", "The remaining notes are on the crystal's structure and ground state.", "Learned potentials relaxed some other structures of this formula and put them higher, and DFT didn't calculate them, so one may still be lower."]}, "run_times": {"this_property": ["Our DFT code, r²SCAN single point with Bader charges (45 atoms, 81 k-points): 25 s on 16 vCPUs (AMD EPYC)."]}}